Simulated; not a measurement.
{"formula": "Zr6AlSn", "space_group": "P4/mmm", "property": "relaxed structure and formation energy", "method": {"name": "r²SCAN", "program": "dft", "known_error": "On alloys and other crystals with few anions or none in our tests, it missed measured formation enthalpies by 0.05 eV per atom and volumes by 1.5% on average. Its competing phases and elements may have used any of our builds. Put on one zero, their energies agreed within 0.13 meV per atom in nine of ten, but about one magnetic run in fifty ended in another state."}, "notes": ["A learned potential took the relaxation's first steps, and DFT finished it. No distortion of lower symmetry was looked for, except any that an order of spins or orbitals brings, so the crystal may be unstable against one.", "The values with spin–orbit coupling rest on a further run, with no atom moved. All the others leave it out.", "The hull is built from a list of measured and predicted phases of these elements, in the same method. Most of those were relaxed by a learned potential and then loosely by DFT, which in a few left the potential's cell as it was.", "In our tests the cohesive energies of 22 transition metals missed by 0.4 eV per atom on average, and a compound carries its elements' errors in proportion.", "The states at the Fermi level are averaged over about 0.1 eV.", "A label such as Zr1 counts that element's sites, in the structure's order.", "The formation energy is relative to ω-Zr (lower in r²SCAN than its usual form), fcc Al and grey Sn.", "r²SCAN puts grey tin, the reference for Sn, about 0.1 eV per atom too far below white tin, the metal (against the real difference in Mehl et al., arXiv:2010.07168). So a metal's formation energy can be about 0.1 eV too high for each Sn atom, as our fit to measured intermetallics also finds, with a wide scatter. That changes its energy above the hull only where elemental Sn is a competing phase."], "caution": "Some of these results are doubtful; see the notes after them.", "structure": {"cell": {"a": 4.374, "c": 9.032}, "sites": [["Zr", "1a", 0, 0, 0], ["Zr", "1b", 0, 0, 0.5], ["Zr", "4i", 0, 0.5, 0.2406], ["Al", "1c", 0.5, 0.5, 0], ["Sn", "1d", 0.5, 0.5, 0.5]], "relaxed_in": "r²SCAN", "before_relaxation": {"source": "a guess, made by putting other elements into another crystal's structure, and relaxing or resizing it with learned potentials", "space_group": "P4/mmm", "cell": {"a": 4.423, "c": 8.836}, "sites": [["Zr", "1a", 0, 0, 0], ["Zr", "1b", 0, 0, 0.5], ["Zr", "4i", 0, 0.5, 0.2436], ["Al", "1c", 0.5, 0.5, 0], ["Sn", "1d", 0.5, 0.5, 0.5]]}}, "values": {"formation_energy_eV_per_atom": -0.348, "energy_above_hull_meV_per_atom": 25, "cohesive_energy_eV_per_atom": 5.47, "band_gap_eV": 0.0, "states_at_fermi_level_per_eV_per_atom": 0.8, "unenhanced_sommerfeld_coefficient_mJ_per_K2_per_mol_of_atoms": 1.89, "density_g_per_cm3": 6.66, "volume_Å3_per_atom": 21.6, "magnetic_order": "none", "formation_energy_with_spin_orbit_eV_per_atom": -0.349, "band_gap_with_spin_orbit_eV": 0.0, "states_at_fermi_level_with_spin_orbit_per_eV_per_atom": 0.8, "dimensions_of_bonding": 3, "is_polar": false, "nearest_neighbours_Å": {"Zr–Al": 3.08, "Zr–Zr": 3.08, "Zr–Sn": 3.09}, "neighbours": {"Zr1": "8 Zr at 3.08 Å and 4 Al at 3.09 Å [cuboctahedron]", "Zr2": "4 Sn at 3.09 Å and 8 Zr at 3.20 Å [cuboctahedron]", "Zr3": "8 Zr (2 at 3.08, 4 at 3.09 and 2 at 3.20 Å), 2 Al at 3.08 Å and 2 Sn at 3.20 Å [cuboctahedron]", "Al": "12 Zr (8 at 3.08 and 4 at 3.09 Å) [cuboctahedron]", "Sn": "12 Zr (4 at 3.09 and 8 at 3.20 Å) [cuboctahedron]"}, "lowest_mixture_of_other_formulas": [{"formula": "Zr5AlSn2", "space_group": "I4/mcm", "share_of_atoms": 0.5, "formation_energy_eV_per_atom": -0.593, "structure_is_by_analogy": true}, {"formula": "Zr3Al", "space_group": "Pm-3m", "share_of_atoms": 0.25, "formation_energy_eV_per_atom": -0.309, "structure_is_from": "the Materials Project"}, {"formula": "Zr", "share_of_atoms": 0.25}], "energy_above_that_mixture_meV_per_atom": 25}, "notes_on_the_results": {"notes": ["Learned potentials relaxed some other structures of this formula and put them higher, and DFT didn't calculate them, so one may still be lower. The nearest is in space group P-6m2, and is estimated to lie about 25 meV per atom higher.", "The relaxed crystal is itself among the listed phases, one built by analogy with a form of Zr₆InAl.", "No lower state came from starting with parallel or opposed spins."]}, "run_times": {"relaxation_and_ground_state": ["The learned potential PET-MAD, first guess at the structure, which DFT may not use (8 atoms): 11 s on 4 vCPUs (AMD EPYC).", "r²SCAN single point, 11 runs (8 atoms): from 6 s (192 k-points, light settings) to 16 s (192 k-points, spin-polarised, light settings) on 4 vCPUs (AMD EPYC), summing to 2.1 min.", "r²SCAN relaxation (8 atoms, 216 k-points, 7 steps): 19 s on 4 vCPUs (AMD EPYC).", "r²SCAN single point with band energies (8 atoms, 294 k-points, bands at 144 k-points): 8 s on 16 vCPUs (AMD EPYC).", "r²SCAN single point with density of states (8 atoms, 128 k-points, 1,024-point k-mesh for the density of states): 14 s on 4 vCPUs (AMD EPYC).", "r²SCAN+SOC single point with density of states (8 atoms, 128 k-points, 1,024-point k-mesh for the density of states): 18 s on 16 vCPUs (AMD EPYC).", "Together these used 18 vCPU-minutes."]}}